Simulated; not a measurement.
{"property": "migration barrier of a dopant or an impurity", "host": "CoSi2", "host_structure": "fluorite-type", "guest": "Re", "defect": "Re on a site of Co, paired with a vacancy of Co", "definition": "The highest point of the lowest path that was found on which the guest can travel without end in at least one direction, counted from the defect's lowest form (a form is a relaxed local minimum). As for diffusion in equilibrium, the path needn't pass through that form, though a guest that starts there has to get out of it first. Only paths on which the vacancy stays within 5.2 Å of the guest's site count, so the path has any way that the vacancy needs round the guest as well as their exchange. At most one host atom may be on a site of another element, and it has to stay near the guest. It leaves out the energy to form the vacancy.", "method": "Plane-wave PAW DFT in our DFT code, on the host's r²SCAN lattice, with the supercell fixed and all atoms free. Forms were relaxed from many starts and joined by climbing-image elastic bands, in r²SCAN at 420 eV, in 96 sites with 2×2×2 k-points. In all it took 37 relaxations and 66 bands in r²SCAN. r²SCAN's barrier is from single points on the deciding structures, at 520 eV with 5×5×5 k-points. It has no spin polarisation. There is no zero-point, thermal, spin–orbit or added dispersion term.", "known_errors": "r²SCAN missed 10 measured activation energies of solutes in Cu and Al by 0.23 eV on average (at worst 0.56 too low). No other host was checked. The search can miss a lower form or path. A second one, with other random starts and twice the effort, moved 3 of 97 barriers by over 0.1 eV. VASP, on the same structures, came within 0.02 eV of 18 r²SCAN barriers of closed-shell defects in hosts with a gap, on average, and 0.11 at worst.", "migration_barrier_eV": {"r2SCAN": 2.49}, "r2SCAN_barrier_is_for_travel": "in all three dimensions, to within about 0.05 eV", "highest_hop_in_which_the_guest_moves": {"top_over_the_lowest_form_eV": {"r2SCAN": 1.87}, "top_over_its_own_lower_end_in_r2SCAN_as_relaxed_eV": 1.87}, "directions": {"about": "These are r²SCAN's as relaxed, and those by extent count from form A. Directions and planes are in the conventional cell, and stand for their equivalents, which together may span more dimensions than one path does. All but the lowest had a lighter search, and so are upper bounds.", "r2SCAN_barriers_by_extent_of_travel_eV": {"in all three dimensions": 2.51}}, "path": {"about": "Structures and energies here are r²SCAN's as relaxed, before the final single points, and energies count from form A. A letter stands for all of a form's copies by symmetry, and a hop may be taken either way. Up to five of the lowest forms are listed, with those on the path. Other atoms than those named may lie well off their sites.", "forms": {"A": {"r2SCAN_energy_eV": 0.0, "is": "Re 0.6 Å from a site of Co, with a site of Co empty 3.8 Å from its own. Nearest to the guest are 8 Si at 2.36 to 2.71 Å."}, "B": {"r2SCAN_energy_eV": -0.05, "is": "Re between the sites, which leaves two sites empty, 3.8 Å apart. Nearest to the guest are 8 Si at 2.37 to 2.56 Å and 5 Co at 2.65 to 2.74 Å."}, "C": {"r2SCAN_energy_eV": 0.17, "is": "Re between the sites, which leaves two sites empty, 3.8 Å apart. Nearest to the guest are 8 Si at 2.32 to 2.59 Å and at least 4 Co at 2.70 to 2.71 Å."}, "D": {"r2SCAN_energy_eV": 1.17, "is": "Re on a site of Si, with a site of Co empty 2.3 Å from its own, and a host atom on another element's site. Nearest to the guest are 2 Co at 2.33 Å and 7 Si at 2.36 to 2.77 Å."}, "E": {"r2SCAN_energy_eV": 1.17, "is": "Re 0.3 Å from a site of Co, with a site of Co empty 3.8 Å from its own. Nearest to the guest are 8 Si at 2.36 to 2.60 Å and 1 Co at 2.65 Å."}, "F": {"r2SCAN_energy_eV": 1.53, "is": "Re 0.5 Å from a site of Co, with a site of Co empty 3.8 Å from its own. Nearest to the guest are 8 Si at 2.33 to 2.72 Å."}}, "hops": [{"hop": 1, "between": ["A", "B"], "largest_moves": "Re by 2.1 Å", "r2SCAN_energies_along_it_eV": [0.0, 0.11, 0.44, 1.02, 1.82, 1.2, 0.32, -0.05]}, {"hop": 2, "between": ["A", "F"], "largest_moves": "Co by 2.5 Å and Re by 0.6 Å", "r2SCAN_energies_along_it_eV": [0.0, 0.3, 0.64, 1.01, 1.97, 2.51, 2.39, 1.77, 1.53], "is_the_highest": true}, {"hop": 3, "between": ["F", "F"], "largest_moves": "Re by 0.8 Å, Si by 0.7 Å and Si by 0.7 Å", "r2SCAN_energies_along_it_eV": [1.53, 1.61, 1.7, 1.7, 1.53]}, {"hop": 4, "between": ["A", "D"], "largest_moves": "Re by 1.7 Å and Si by 1.5 Å", "r2SCAN_energies_along_it_eV": [0.0, 0.24, 0.57, 0.8, 1.17, 1.19, 1.17]}, {"hop": 5, "between": ["D", "D"], "largest_moves": "Si by 2.0 Å and Si by 2.0 Å", "r2SCAN_energies_along_it_eV": [1.17, 1.32, 1.65, 1.75, 1.69, 1.49, 1.27, 1.17]}, {"hop": 6, "between": ["A", "A"], "largest_moves": "Si by 0.8 Å, Si by 0.8 Å and Re by 0.7 Å", "r2SCAN_energies_along_it_eV": [0.0, 0.19, 0.37, 0.29, 0.0]}], "a_sequence_of_hops_that_repeats": [1, 2, 3, 2, 4, 5, 4, 6, 1], "at_the_highest_saddle": "Nearest to the guest are 8 Si at 2.36 to 2.67 Å."}, "r2SCAN_as_relaxed_by_sites_in_the_supercell_eV": {"96": 2.56}, "structures": {"about": "The cells are the host's r²SCAN ones. The atoms are those within 4.5 Å of the guest, in Å from it, as r²SCAN relaxed them. The saddle needn't lie beside the lowest form.", "space_group": "Fm-3m (225)", "conventional_cell_ang": [[5.315, 0.0, 0.0], [0.0, 5.315, 0.0], [0.0, 0.0, 5.315]], "supercell_ang": [[0.0, -10.63, 0.0], [-10.63, 0.0, 0.0], [0.0, 0.0, -10.63]], "lowest_form": ["Re 0.00 0.00 0.00", "Si -1.09 -1.83 -1.03", "Si 1.83 1.09 -1.03", "Si -1.61 1.61 -0.65", "Si -1.12 1.12 1.81", "Si 1.65 -1.65 -1.03", "Si 1.61 1.07 1.69", "Si -1.07 -1.61 1.69", "Si 1.54 -1.54 1.61", "Co -2.20 -0.16 -2.10", "Co 0.16 2.20 -2.10", "Co 3.00 -0.30 -2.33", "Co 0.30 -3.00 -2.33", "Co 2.99 2.40 0.37", "Co -2.40 -2.99 0.37", "Co -2.39 -0.26 3.02", "Co 0.26 2.39 3.02", "Si -1.04 1.04 -3.68", "Si 1.61 1.03 -3.61", "Si -1.03 -1.61 -3.61", "Si -3.83 1.03 -1.00", "Si -1.03 3.83 -1.00", "Si -3.70 -1.62 -0.94", "Si 1.62 3.70 -0.94", "Co 2.92 -2.92 0.37", "Co 2.91 -0.28 3.00", "Co 0.28 -2.91 3.00", "Si -1.05 3.74 1.74", "Si -3.74 1.05 1.74", "Si 1.63 -1.63 -3.63", "Si 1.64 3.71 1.71", "Si -3.71 -1.64 1.71"], "highest_saddle": ["Re 0.00 0.00 0.00", "Si 1.08 1.10 1.78", "Si 1.08 -1.79 -1.10", "Si -1.96 1.13 -0.74", "Si 0.36 1.66 -1.69", "Si 1.10 -1.62 1.60", "Si -1.64 -1.59 -1.10", "Si -1.61 1.09 1.65", "Si -1.57 -1.54 1.51", "Co 2.05 -0.04 -2.16", "Co 2.05 2.16 0.04", "Co -2.95 -0.12 -2.37", "Co 2.41 -0.26 2.95", "Co -0.33 2.43 2.95", "Co -0.32 -2.96 -2.42", "Co 2.41 -2.97 0.26", "Co -1.73 2.41 -2.49", "Si 3.69 1.06 -1.07", "Co -0.30 -2.89 2.86", "Si 3.64 1.07 1.56", "Si 3.66 -1.57 -1.08", "Co -2.96 -0.22 2.87", "Si 1.04 3.86 -1.07", "Co -2.96 -2.90 0.22", "Si 1.06 1.03 -3.89", "Si 1.03 3.72 1.59", "Si 1.03 -1.60 -3.72", "Si -1.77 3.82 -0.82", "Si 3.71 -1.60 1.59", "Si -1.64 -1.61 -3.72", "Si -1.67 0.85 -3.96", "Si -1.64 3.74 1.63", "Si 1.03 1.06 4.23"]}, "warnings_in_any_run_including_those_set_aside": {"cutoff_below_recommended": "The cutoff of 420 eV is below the recommended 500 eV.", "neb_end_point": "The first end point is at least 0.031 eV higher than another geometry on the same side of the energy maximum, so the barrier from this end point is underestimated."}, "run_times": ["a stretch of the search, which is many r²SCAN relaxations and elastic bands, in our DFT code, 5 runs (95 atoms): 2,124 to 6,690 s each on 16 vCPUs (AMD EPYC).", "r²SCAN single point, at the higher cutoff and on the finer mesh, in our DFT code, 6 runs (95 atoms): 217 to 330 s each on 16 vCPUs (AMD EPYC)."]}